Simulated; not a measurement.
{"formula": "Fe3Pd12Au", "space_group": "P4/mmm", "property": "orbital make-up of the electronic states", "method": {"name": "r²SCAN, with Löwdin's projections of the states", "program": "our DFT code", "known_error": "In our tests on 61 crystals, our DFT code and VASP agreed within 0.05 eV on a centre and 1 point on a share nine times in ten, but another choice of orbitals often changes a share by 10 to 60% of itself, and typically moves a centre by 0.1 eV, or by 0.3 for an early metal's d and 0.7 for a metal's p."}, "notes": ["Our DFT code projects the states on free atoms' orbitals, made orthogonal by Löwdin's method, and our own script averages over energy, so counts and shares are approximate.", "A shell's centre is the mean energy of the middle 80% of its filled states, over all its element's atoms, and its marks are the means around their 10% and 90% points. Its count includes its share of the bonds, so a formally empty shell has one too.", "Energies are from the Fermi level, and states are counted down to −12 eV. A shell may have gaps between its marks, so its centre is a mean and needn't be a level. Weight in a distant band can pull a mark far out, and the centre too.", "Densities of states are of both spins, and are converged to about 5%, except beside narrow peaks and in dips. Those at the Fermi level are averaged over about 0.1 eV, so beside a steep edge they take in its tail.", "The rest of the states lies in shells that aren't named, such as most elements' outer s, or in no orbital, as between the atoms. Most metals' empty p shells aren't projected on, so their neighbours' counts and shares take in part of that weight.", "These states are calculated without spin–orbit coupling, which would split Au 5d.", "The remaining notes are on the crystal's structure and ground state.", "r²SCAN puts the magnetic metals Cr, Fe and Co too low in energy beside many of their compounds, so one that has been made can seem unstable, most of all where that element is among its competing phases.", "r²SCAN can give a metal moments that are too large, or that the real one lacks, and can choose the wrong order."], "structure": {"cell": {"a": 3.886, "c": 15.552}, "sites": [["Fe", "1a", 0, 0, 0], ["Fe", "2g", 0, 0, 0.2491], ["Pd", "1c", 0.5, 0.5, 0], ["Pd", "1d", 0.5, 0.5, 0.5], ["Pd", "2h", 0.5, 0.5, 0.245], ["Pd", "4i", 0, 0.5, 0.1227], ["Pd", "4i", 0, 0.5, 0.3665], ["Au", "1b", 0, 0, 0.5]], "relaxed_in": "r²SCAN", "starting_structure": "a calculated one from the Alexandria database"}, "values": {"filled_shells": {"Fe 3d": {"electrons_per_atom": 6.3, "centre_eV": -4.06, "lower_mark_eV": -5.5, "upper_mark_eV": -1.3}, "Pd 4d": {"electrons_per_atom": 9.3, "centre_eV": -2.82, "lower_mark_eV": -5.0, "upper_mark_eV": -0.9}, "Au 5d": {"electrons_per_atom": 9.7, "centre_eV": -4.14, "lower_mark_eV": -5.5, "upper_mark_eV": -1.4}}, "states_at_the_fermi_level_per_eV_per_atom": 0.65, "mean_states_per_eV_per_atom_in_ranges_from_the_fermi_level": {"−1.5 to 0 eV": 1.28, "−0.3 to 0 eV": 0.78, "0 to 0.3 eV": 0.52, "0 to 1.5 eV": 0.75}, "shares_at_the_fermi_level_percent": {"Pd 4d": 73, "Fe 3d": 10, "Au 5d": 2, "the rest": 15}, "states_at_the_fermi_level_per_eV_per_atom_of_its_element": {"Fe 3d": 0.36, "Pd 4d": 0.63, "Au 5d": 0.21}}, "ground_state": {"method": "r²SCAN", "program": "our DFT code", "energy_above_hull_meV_per_atom": 7, "magnetic_order": "ferromagnetic"}, "notes_on_the_results": {"notes": ["Within 1.5 eV of the Fermi level the density of states, per eV and atom and averaged over about 0.1 eV, is highest (2.09) at the lower end of that range. Within 1.5 eV of the Fermi level it is lowest (0.26) at the upper end of that range."]}, "run_times": {"this_property": ["Our DFT code, r²SCAN single point with density of states (16 atoms, 243 k-points, 1,445-point k-mesh for the density of states, spin-polarised): 2.3 min on 16 vCPUs (Intel Xeon)."]}}